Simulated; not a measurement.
{"formula": "Sc2Mn3", "space_group": "Cmce", "property": "electric field gradients and quadrupole couplings", "method": {"name": "r²SCAN", "program": "dft", "known_error": "In our tests on 74 crystals, none a known magnet or with a U, 83 quadrupole couplings lay typically 10% from the measured ones, but small ones can be far off, and in four salts with nearly degenerate d orbitals Fe's Mössbauer splittings were mostly 1.6 to 3 times too large."}, "notes": ["The gradients are for atoms at rest. Vzz is the tensor's principal value of largest size. A coupling is the size of eQVzz/h, for the isotope's tabulated quadrupole moment Q (Stone, IAEA, INDC(NDS)-0833, 2021). A site's number counts its element's sites in the structure's order.", "The gradients are those of the magnetic state, whose order, uneven filling of the orbitals or slight distortion can give a site a gradient or an asymmetry that the structure's symmetry forbids. Where it makes a site's atoms differ, the largest is given. An NQR line leaves out the hyperfine field of that order, which would split it.", "The remaining notes are on the crystal's structure and ground state.", "r²SCAN can give a metal moments that are too large, or that the real one lacks, and can choose the wrong order.", "r²SCAN's large moments on Mn made several metals' volumes over 5% too large in our tests."], "caution": "Some of these results are doubtful; see the notes after them.", "values": {"sites": {"Sc": {"Vzz_1e21_V_per_m2": -1.3, "asymmetry": 0.25, "Vzz_axis": "at 29° to its shortest bond (to Mn)", "isotope": "45Sc", "quadrupole_coupling_size_MHz": 6.94, "highest_NQR_line_MHz": 1.48}, "Mn1": {"Vzz_1e21_V_per_m2": 4.23, "asymmetry": 0.48, "isotope": "55Mn", "quadrupole_coupling_size_MHz": 33.8, "highest_NQR_line_MHz": 9.73}, "Mn2": {"Vzz_1e21_V_per_m2": -4.51, "asymmetry": 0.57, "isotope": "55Mn", "quadrupole_coupling_size_MHz": 36.0, "highest_NQR_line_MHz": 10.2}}}, "structure": {"cell": {"a": 5.444, "b": 9.336, "c": 7.208}, "sites": [["Sc", "8f", 0, 0.1615, 0.402], ["Mn", "4a", 0, 0, 0], ["Mn", "8e", 0.25, 0.4085, 0.25]], "relaxed_in": "r²SCAN", "starting_structure": "a guess, made by putting other elements into a known structure and scaling its cell"}, "ground_state": {"method": "r²SCAN", "program": "dft", "energy_above_hull_meV_per_atom": 150, "magnetic_order": "antiferromagnetic"}, "notes_on_the_results": {"notes": ["At Mn1 and Mn2, a coarser mesh of k-points may change the gradient by up to a quarter, or by 0.04 × 10²¹ V/m² where it is small."]}, "run_times": {"this_property": ["r²SCAN single point with electric field gradients, 2 runs (20 atoms, spin-polarised): 44 s (240 k-points) and 80 s (540 k-points) on 16 vCPUs (AMD EPYC)."]}}